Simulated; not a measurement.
{"formula": "Nb2WRh", "space_group": "P4/mmm", "property": "electric field gradients and quadrupole couplings", "method": {"name": "r²SCAN", "program": "dft", "known_error": "In our tests on 74 crystals, 83 quadrupole couplings of various elements lay typically 10% from the measured ones, and within 25% four times in five, though small ones can be far off."}, "notes": ["The gradients are for atoms at rest. Vzz is the tensor's principal value of largest size. A coupling is the size of eQVzz/h, for the isotope's tabulated quadrupole moment Q (Stone, IAEA, INDC(NDS)-0833, 2021).", "Spin–orbit coupling is left out, which can move the gradients at and beside W. In our tests it moved some heavy elements' by next to nothing, and Bi's in Bi₂Se₃ by over half.", "We haven't compared a gradient at W with measurement, so the known error doesn't cover it."], "caution": "Some of these results are doubtful; see the notes after them.", "structure": {"cell": {"a": 3.223, "c": 6.323}, "sites": [["Nb", "2g", 0, 0, 0.246], ["W", "1c", 0.5, 0.5, 0], ["Rh", "1d", 0.5, 0.5, 0.5]], "relaxed_in": "r²SCAN", "starting_structure": "a calculated one from the Alexandria database"}, "values": {"sites": {"Nb": {"Vzz_1e21_V_per_m2": 1.13, "asymmetry": 0.0, "Vzz_axis": "along c", "isotope": "93Nb", "quadrupole_coupling_size_MHz": 8.74, "highest_NQR_line_MHz": 1.46}, "W": {"Vzz_1e21_V_per_m2": 11.8, "asymmetry": 0.0}, "Rh": {"Vzz_1e21_V_per_m2": -7.93, "asymmetry": 0.0}}}, "ground_state": {"method": "r²SCAN", "program": "dft", "energy_above_hull_meV_per_atom": 62, "magnetic_order": "none"}, "notes_on_the_results": {"notes": ["By Löwdin's projections, Nb's d orbitals hold 4.22 electrons, and dxy + dx²−y² − (dxz + dyz)/2 − dz² is +0.02, with z along the axis of Vzz. These counts move charge from anions to cations, so they compare only between sites with like neighbours, and to about 0.03 electron. A positive imbalance makes Vzz more positive, but uneven p orbitals, which aren't counted, often outweigh it.", "At W and Rh, a coarser mesh of k-points may change the gradient by up to a quarter, or by 0.04 × 10²¹ V/m² where it is small."]}, "run_times": {"this_property": ["r²SCAN single point with electric field gradients (4 atoms, 15,000 k-points): 14 s on 16 vCPUs (AMD EPYC).", "r²SCAN single point with electric field gradients (4 atoms, 5,832 k-points): 20 s on 4 vCPUs (AMD EPYC).", "r²SCAN single point (4 atoms, 3,150 k-points): 16 s on 4 vCPUs (AMD EPYC).", "Together these used 6.1 vCPU-minutes."]}}